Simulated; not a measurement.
{"formula": "NaCrBr4", "space_group": "C2/m", "property": "band gap", "method": {"name": "HSE06, without phonons or spin–orbit coupling", "program": "dft", "known_error": "In our tests on 44 magnetic insulators of 3d metals, HSE06 missed the measured gap, mostly an edge of absorption, by 0.7 eV on average, and was usually too wide."}, "notes": ["The least direct gap is taken within one spin.", "HSE06's band edges were sought on its k-mesh, at points where the ground state's bands lie at or near their edges, and where its own levels pointed to a narrower gap. So a place that symmetry doesn't fix is usually taken from those bands, and is only rough.", "Coordinates of k are in the reciprocal axes of the conventional cell.", "The remaining notes are on the crystal's structure and ground state.", "r²SCAN+U+rVV10 can choose the wrong magnetic order, or give one to a crystal that really has none."], "caution": "The crystal's structure or ground state is in some doubt; see the notes after the results.", "structure": {"cell": {"a": 12.257, "b": 3.772, "c": 7.124, "beta": 102.45}, "sites": [["Na", "2a", 0, 0, 0], ["Cr", "2d", 0, 0.5, 0.5], ["Br", "4i", 0.1186, 0, 0.4048], ["Br", "4i", 0.3754, 0, 0.1724]], "relaxed_in": "r²SCAN+U+rVV10 (U = 1 eV on Cr)", "starting_structure": "a calculated one from the Alexandria database"}, "values": {"band_gap_eV": 2.27, "gap_type": "indirect", "valence_top_at": "zone-boundary point k = (1, 0, 0)", "conduction_bottom_at": "near k = (1, 0.26, −0.03)", "least_direct_gap_eV": 2.66, "least_direct_gap_at": "zone-boundary point k = (1, 0, −0.5)", "sizes_of_the_largest_moments_within_atomic_spheres_μB": {"Cr": 2.94}}, "ground_state": {"method": "r²SCAN+U+rVV10", "program": "dft", "energy_above_hull_meV_per_atom": 54, "band_gap_eV": 1.26, "magnetic_order": "ferromagnetic", "kind_of_order_is_decided_in_this_method": false}, "notes_on_the_results": {"notes": ["Both edges belong to the majority spin.", "The remaining notes are on the crystal's structure and ground state.", "The magnetic order is undecided, since the lowest states are too close to rank with confidence.", "The gap depends on the order: in r²SCAN+U+rVV10 and on the same k-points, another state, with opposed spins and no net moment, has a gap that is 0.06 eV wider."]}, "run_times": {"this_property": ["HSE06 single point with band energies (6 atoms, 48 k-points, bands at 2 k-points, spin-polarised): 25 s on 16 vCPUs (Intel Xeon)."]}}